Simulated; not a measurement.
{"formula": "Mg2NbCo5B2", "space_group": "P4/mbm", "property": "altermagnetism and spin splitting", "method": {"name": "r²SCAN", "program": "dft", "known_error": "Its classing of a given order agreed with a second analysis for all 137 antiferromagnets in our tests, so it is as sure as the calculated order and structure."}, "notes": ["The remaining notes are on the crystal's structure and ground state.", "r²SCAN puts the magnetic metals Cr, Fe and Co too low in energy beside many of their compounds, so one that has been made can seem unstable, most of all where that element is among its competing phases.", "r²SCAN can give a metal moments that are too large, or that the real one lacks, and can choose the wrong order."], "caution": "Some of these results are doubtful; see the notes after them.", "structure": {"cell": {"a": 8.794, "c": 2.887}, "sites": [["Mg", "4g", 0.177, 0.677, 0], ["Nb", "2a", 0, 0, 0], ["Co", "2c", 0, 0.5, 0.5], ["Co", "8j", 0.0691, 0.2245, 0.5], ["B", "4g", 0.382, 0.882, 0]], "relaxed_in": "r²SCAN", "starting_structure": "a calculated one from the Alexandria database"}, "values": {"is_altermagnet": false, "largest_spin_moment_within_a_sphere_μB": 0.64, "best_other_order_less_best_altermagnet_meV_per_magnetic_atom": -0.5}, "ground_state": {"method": "r²SCAN", "program": "dft", "energy_above_hull_meV_per_atom": 138, "magnetic_order": "antiferromagnetic"}, "notes_on_the_results": {"notes": ["In the calculated order, spins are opposed in all of the Co1–Co2 pairs at 2.50 Å and in none of the Co2–Co2 pairs at 2.57 Å. An element's sites are numbered as they come in the structure. The real crystal's pattern can be another.", "It isn't an altermagnet, since a translation takes one spin's atoms to the other's, which makes the two spins' bands the same at every k-point. Of the orders that were searched, the best altermagnet lies within 4 meV per Co of it, which is too close to rank. That compares the best order of each sort on the structure and k-points of the search's rougher runs, and so leaves out what each gains by relaxing."]}}